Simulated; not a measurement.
{"formula": "Rb2CrU2Se6", "space_group": "C2/m", "property": "band gap", "method": {"name": "HSE06, without phonons or spin–orbit coupling", "program": "dft", "known_error": "We have no test on such magnets, and in our tests on four magnetic dioxides of actinides HSE06 missed the measured gap by 0.3 eV on average."}, "notes": ["The least direct gap is taken within one spin.", "HSE06 can open a false gap in a magnetic chalcogenide, pnictide or intermetallic compound of V, Cr, Fe, Co or Ni that is really a metal, or make a real gap far too wide: in one of our tests three times the measured one.", "HSE06 with spin–orbit coupling isn't set up here for magnets.", "Spin–orbit coupling, which is left out, splits a partly filled f shell, and may change this gap markedly.", "Coordinates of k are in the reciprocal axes of the conventional cell.", "The remaining notes are on the crystal's structure and ground state.", "A partly filled 5f shell has several states in r²SCAN, and a calculation can end in one that is up to 0.1 eV per atom above the lowest, with another gap and another ranking of the magnetic orders.", "The ground state's moments on uranium are the spins alone, without the orbital moments that spin–orbit coupling brings. The real moments on uranium, and their order, may be quite different, or they may vanish.", "r²SCAN puts the filled 5f levels of uranium too high and the empty ones too low, so the real gap may be much wider than r²SCAN's.", "The ground state's two gaps alone don't show whether spin–orbit coupling has inverted the bands.", "r²SCAN+rVV10 can choose the wrong magnetic order, or give one to a crystal that really has none."], "values": {"band_gap_eV": 0.39, "gap_type": "indirect", "valence_top_at": "zone-boundary point k = (0, 1, 0.5)", "conduction_bottom_at": "zone-boundary point k = (0.5, 0.5, −0.5)", "least_direct_gap_eV": 0.56, "least_direct_gap_at": "zone-boundary point k = (0.5, 0.5, −0.5)", "band_gap_with_spin_orbit_eV": null}, "structure": {"cell": {"a": 7.124, "b": 12.028, "c": 8.406, "beta": 107}, "sites": [["Rb", "4g", 0, 0.1727, 0], ["Cr", "2c", 0, 0, 0.5], ["U", "4h", 0, 0.3326, 0.5], ["Se", "4i", 0.2418, 0, 0.3133], ["Se", "8j", 0.2208, 0.1538, 0.6904]], "relaxed_in": "r²SCAN+rVV10", "starting_structure": "a calculated one from the Alexandria database"}, "ground_state": {"method": "r²SCAN+rVV10", "program": "dft", "energy_above_hull_meV_per_atom": 48, "band_gap_eV": 0.07, "band_gap_with_spin_orbit_eV": 0.08, "magnetic_order": "ferromagnetic"}, "notes_on_the_results": {"notes": ["Both edges belong to the majority spin."]}, "run_times": {"this_property": ["HSE06 single point with band energies, 3 runs (11 atoms, 3×3×3 k-mesh, spin-polarised): from 13 min (bands at 8 k-points) to 64 min (bands at 7 k-points) on 16 vCPUs, summing to 2.0 h.", "PBEsol+U single point, 8 runs (11 atoms, 8 k-points, spin-polarised): 12 s to 3.8 min each on 4 vCPUs, summing to 8.2 min.", "PBEsol+U search for the lowest filling of the orbitals (11 atoms, 8 k-points, spin-polarised, light settings): 10 min on 4 vCPUs (Intel Xeon).", "HSE06 single point with band energies, with its SCF unconverged (11 atoms, 3×3×3 k-mesh, bands at 7 k-points, spin-polarised): 3.3 min on 16 vCPUs (Intel Xeon).", "Together these used 33 vCPU-hours."]}}